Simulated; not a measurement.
{"formula": "Sr2CaAg4Zn3", "space_group": "P-4m2", "property": "optical response and colour of a metal", "method": {"name": "r²SCAN", "program": "dft", "known_error": "In our tests on 21 metals, its reflectance near 633 nm missed the measured one by 4 percentage points in the median, but by 19 to 28 in copper, TiN and AuAl₂, and in an earlier test by 38 in VN."}, "notes": ["The spectrum is that of independent particles, without local fields or spin–orbit coupling. The free electrons' damping isn't calculated, but taken as 0.1 eV. The transitions between bands are smeared by 0.1 eV, and their lifetimes, which would smooth peaks and dips, are left out.", "A reflectance is a flat surface's at normal incidence, and the colour is that of its mirror reflection in daylight. They and ε are means over polarisations. The film is free-standing and has that mean ε, and the sunlight is AM1.5G. The sphere is far smaller than the wavelength, and a value for a range is a mean over photon energy.", "r²SCAN puts the filled d bands of Ag too high, so any transitions from them begin too low, in a true metal by some tenths of an eV.", "The lowest plasmon is taken as the first energy at which ε₁ rises through zero with an ε₂ under 2, or under 5 if that zero is sharp. The strongest peak of energy loss can lie far higher. Over 8 eV ε₁ often grazes zero, so the plasmon can be many eV wide, and another zero could have counted. Its energy hasn't been tested against measurement."], "values": {"unscreened_plasma_energy_of_free_electrons_eV": 4.16, "least_unscreened_plasma_energy_over_polarisations_eV": 3.47, "polarisation_of_plasmon_and_onset": "across c", "lowest_plasmon_eV": 8.97, "interband_onset_eV": null, "reflectance_percent": {"450 nm": 73, "550 nm": 72, "633 nm": 75, "650 nm": 76}, "permittivity_at_633_nm": {"ε1": -13, "ε2": 9.8}, "interband_ε2": {"0.5 eV": 108, "0.75 eV": 52, "1 eV": 38, "1.25 eV": 26, "1.5 eV": 17, "2 eV": 9.4, "3 eV": 3.8, "5 eV": 2.9}, "plasmonic_quality_−ε1/ε2_at_633_nm": 1.4, "colour_CIELAB": {"L*": 88, "a*": 1, "b*": 0, "C*": 1}, "sunlight_absorbed_by_an_opaque_piece_percent": 24, "daylight_through_a_10_nm_film_percent": 37, "width_of_hyperbolic_range_eV": 0.0, "absorption_of_a_small_sphere_in_water_um2_per_um3": {"400 to 700 nm": 28, "700 to 1350 nm": 3.9}, "mean_interband_ε2_from_800_to_2500_nm": 43}, "structure": {"cell": {"a": 4.46, "c": 11.952}, "sites": [["Sr", "2g", 0, 0.5, 0.276], ["Ca", "1a", 0, 0, 0], ["Ag", "1c", 0.5, 0.5, 0.5], ["Ag", "1d", 0, 0, 0.5], ["Ag", "2g", 0, 0.5, 0.8376], ["Zn", "1b", 0.5, 0.5, 0], ["Zn", "2g", 0, 0.5, 0.6191]], "relaxed_in": "r²SCAN", "starting_structure": "a calculated one from the Alexandria database"}, "ground_state": {"method": "r²SCAN", "program": "dft", "energy_above_hull_meV_per_atom": 77, "magnetic_order": "none"}, "notes_on_the_results": {"notes": ["The free electrons' plasma energy is 4.16 eV (4.5 across c and 3.5 along c). The plasmon is given for light polarised across c, where the crystal conducts best. That polarisation's ε₁ first rises through zero at 4.33 eV, but with an ε₂ of 2.1 that is too damped to count as a plasmon. With such a loss a zero counts only if its width is under a fifth of its energy, and this one's width is 1.50 eV. The lowest zero that is sharp, or has little loss, is the plasmon at 8.97 eV. By axis, the lowest plasmons are: none under 8 eV (a zero at 4.33 eV is too damped) across c and 4.58 eV along c.", "Up to 8 eV, the mean ε₂ of the transitions between bands has a local peak of 4.0 at 5.8 eV. For light polarised across c, the ε₂ of the transitions between bands is already over 1 at 0.3 eV, the lowest energy that is looked at, so no onset is given. A clear window, in which it stays under 1 just above the plasmon, is looked for only where the plasmon lies under 5 eV.", "At 633 nm, by axis, ε is −11 + 10i across c and −18 + 8.8i along c. Depending on the polarisation, it reflects 71% across c and 82% along c, a contrast of 12 points by the unrounded values.", "Between 0.5 and 5 eV, a small sphere of it in water absorbs with its most prominent peak at 3.59 eV, where its cross-section for each volume is 195 μm² per μm³ and ε is −3.4 + 1.6i for the polarisation that absorbs most. The sphere's plasmon needs ε₁ near −3.5 and a small ε₂.", "From 4.33 eV to 4.57 eV, ε₁ is negative for one polarisation and positive for another. But to count as hyperbolic it has to be larger in size than ε₂ in both, and no such range is 0.05 eV wide. Within that stretch it comes nearest at 4.55 eV, where ε is 0.25 + 2.5i across c and −0.12 + 1.2i along c."]}, "run_times": {"this_property": ["r²SCAN single point with independent-particle optics (10 atoms, 256 k-points, 128-point k-mesh for the optics, 157 bands, k·p interpolation between the k-points): 2.0 min on 4 vCPUs (AMD EPYC)."]}}